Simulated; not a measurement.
{"formula": "CoAs", "space_group": "P6_3/mmc", "property": "electron–phonon coupling and superconductivity", "method": {"name": "An attempt at harmonic phonons and their coupling to the electrons by linear response in r²SCAN, without spin–orbit coupling", "program": "dft", "known_error": "In our tests, several metals that have been made had an imaginary phonon in PBEsol, and of the 48 that didn't, three had one in r²SCAN."}, "notes": ["The run wasn't on the structure given, but on the one to which it relaxes again in r²SCAN without moments.", "The remaining notes are on the crystal's structure and ground state.", "r²SCAN puts the magnetic metals Cr, Fe and Co too low in energy beside many of their compounds, so one that has been made can seem unstable, most of all where that element is among its competing phases."], "caution": "The crystal's structure or ground state is in some doubt; see the notes after the results.", "structure": {"cell": {"a": 3.541, "c": 4.989}, "sites": [["Co", "2a", 0, 0, 0], ["As", "2c", "1/3", "2/3", 0.25]], "relaxed_in": "r²SCAN", "starting_structure": "a calculated one from the Materials Project"}, "values": {"electron_phonon_coupling_lambda": null, "superconducting_temperature_K": null}, "ground_state": {"method": "r²SCAN", "program": "dft", "energy_above_hull_meV_per_atom": 43, "magnetic_order": "antiferromagnetic"}, "notes_on_the_results": {"notes": ["No value is given. The ground state has moments, which a run in PBEsol didn't keep, and this calculation is of the crystal without them.", "In r²SCAN it has an imaginary harmonic phonon, of 9.0i meV at q = (0.5, 0, 0) in the reciprocal axes of the cell that is given. The crystal may distort, or be held by its atoms' own motion, or the functional may be wrong. In that phonon, As has 50% of the atoms' mean square displacement and Co 50%. That displacement is 52% along c and 48% in the plane of a and b. Of the mean square motion between As and its nearest neighbours (Co), 1% is along the bonds and the rest across them.", "The remaining notes are on the crystal's structure and ground state.", "Another structure of this formula, a measured one (COD 9007662) in space group Pnma, lies 26 meV per atom below the crystal.", "DFT often gives a metal weak moments that the real one lacks, so this one's may not be real.", "In its magnetic order, a distortion strains the crystal by up to 0.2%, which is averaged out in the structure that is given."]}, "run_times": {"this_property": ["r²SCAN single point (4 atoms, 245 k-points): 4 s on 4 vCPUs (Intel Xeon).", "r²SCAN relaxation (4 atoms, 968 k-points, 5 steps): 23 s on 4 vCPUs (Intel Xeon).", "r²SCAN relaxation (4 atoms, 4,693 k-points, 4 steps): 11 s on 16 vCPUs (Intel Xeon).", "r²SCAN DFPT electron–phonon coupling with its ground state, Boltzmann resistivity and Eliashberg equations, stopped early after an imaginary phonon (4 atoms, 384 k-points, 48-point q-mesh): 92 s on 16 vCPUs (Intel Xeon).", "Together these used 29 vCPU-minutes."]}}